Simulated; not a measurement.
{"formula": "K2SrAcO4", "space_group": "P2/m", "property": "Bader charges", "method": {"name": "r²SCAN, with Bader's analysis of the density", "program": "our DFT code", "known_error": "In our tests on over 100 crystals, our DFT code's and VASP's mean charges of an element differed by 0.01 e in the median, and by about 0.3 e at most, in perchlorates, where our DFT code's match a calculation with all the electrons."}, "notes": ["Sites are numbered by element in the order of the structure's list, and are given only where an element's atoms differ by 0.05 e or more.", "A Bader charge is not an oxidation state: in a salt it's usually smaller, and in an alloy it also counts how the atoms share the space.", "Our own script averages the atoms' charges, and gives any maximum of the density on a bond between two like atoms of a non-metal or metalloid to those atoms.", "Electrons between the atoms, as in an electride, count as an atom's unless the density has a maximum there.", "The values leave out spin–orbit coupling.", "The remaining notes are on the crystal's structure and ground state.", "r²SCAN can give a metal moments that are too large, or that the real one lacks, and can choose the wrong order."], "caution": "The crystal's structure or ground state is in some doubt; see the notes after the results.", "values": {"mean_charges_e": {"K": 0.81, "Sr": 1.57, "Ac": 2.18, "O": -1.34}, "charges_of_unlike_sites_e": {"O1": -1.25, "O2": -1.44}, "mean_basin_volumes_Å3": {"K": 20.2, "Sr": 17.4, "Ac": 22.0, "O": 18.4}}, "structure": {"cell": {"a": 6.426, "b": 3.817, "c": 6.577, "beta": 107.89}, "sites": [["K", "1a", 0, 0, 0], ["K", "1e", 0.5, 0.5, 0], ["Sr", "1f", 0, 0.5, 0.5], ["Ac", "1g", 0.5, 0, 0.5], ["O", "2m", 0.2481, 0, 0.7035], ["O", "2n", 0.27, 0.5, 0.2958]], "relaxed_in": "r²SCAN", "starting_structure": "a calculated one from the Alexandria database"}, "ground_state": {"method": "r²SCAN", "program": "our DFT code", "energy_above_hull_meV_per_atom": 70, "magnetic_order": "ferromagnetic", "kind_of_order_is_decided_in_this_method": false}, "notes_on_the_results": {"notes": ["The remaining notes are on the crystal's structure and ground state.", "The magnetic order is undecided, since the lowest states are too close to rank with confidence.", "The crystal's carriers and moments are those of holes in its anions' p bands. A functional without exact exchange spreads such holes too far, and so can a hybrid on the same symmetric structure. A real crystal would probably trap them, on single anions or in bonds between two, and not be a magnetic metal."]}, "run_times": {"this_property": ["Our DFT code, r²SCAN single point with Bader charges (8 atoms, 640 k-points, spin-polarised): 43 s on 16 vCPUs (Intel Xeon)."]}}